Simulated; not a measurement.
{"formula": "Sc4Ag3Au2", "space_group": "P-3m1", "property": "Mössbauer parameters", "of": {"nucleus": "197Au"}, "method": {"name": "r²SCAN", "program": "dft", "known_error": "Those of linear gold(I) were 11 to 38% too small, and those of square-planar gold(III) up to 1.9 mm/s off, most of all where the measured one is near zero."}, "notes": ["Spin–orbit coupling is left out, which can move the gradients at and beside Au. In our tests it moved some heavy elements' by next to nothing, and Bi's in Bi₂Se₃ by over half.", "The line was fitted to shifts from −1.47 to +2.45 mm/s, so one outside that range may be further off."], "structure": {"cell": {"a": 4.734, "c": 9.03}, "sites": [["Sc", "2c", 0, 0, 0.3333], ["Sc", "2d", "1/3", "2/3", 0.1216], ["Ag", "1a", 0, 0, 0], ["Ag", "2d", "1/3", "2/3", 0.4907], ["Au", "2d", "1/3", "2/3", 0.8144]], "relaxed_in": "r²SCAN", "starting_structure": "a calculated one from the Alexandria database"}, "values": {"sites": {"Au": {"isomer_shift_mm_per_s": null, "quadrupole_splitting_mm_per_s": 1.31, "Vzz_1e21_V_per_m2": 12.3, "asymmetry": 0, "Vzz_axis": "along c (along its bonds to Ag and Sc)"}}}, "ground_state": {"method": "r²SCAN", "program": "dft", "energy_above_hull_meV_per_atom": 79, "magnetic_order": "none"}, "notes_on_the_results": {"notes": ["The parameters are for atoms at rest. Velocities are for the γ ray of 77.3 keV. The splitting has the sign of eQVzz, for the ground level's tabulated quadrupole moment Q of +547 mb (Stone, IAEA, INDC(NDS)-0833, 2021).", "At Au the isomer shift comes out as +6.39 mm/s.", "By Löwdin's projections in the DFT code, Au's d orbitals hold 9.57 electrons, and dxy + dx²−y² − (dxz + dyz)/2 − dz² is −0.02, with z along the axis of Vzz. These counts move charge from anions to cations, so they compare only between sites with like neighbours, and to about 0.03 electron. A positive imbalance makes Vzz more positive, but uneven p orbitals, which aren't counted, often outweigh it.", "The isomer shift is against a source in Pt, from the density at the nucleus by a straight line that is fitted to the measured shifts of 12 sites. It misses those by nearly a fifth of their range, so the shift isn't given as a value."]}, "run_times": {"this_property": ["r²SCAN single point with electric field gradients (9 atoms, 2,601 k-points): 1.8 min on 4 vCPUs (Intel Xeon).", "r²SCAN single point with electric field gradients on a coarser k-mesh as a check (9 atoms, 1,344 k-points): 44 s on 4 vCPUs (Intel Xeon).", "r²SCAN single point (9 atoms, 576 k-points): 28 s on 4 vCPUs (Intel Xeon).", "Together these used 12 vCPU-minutes."]}}